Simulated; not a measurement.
{"formula": "YSc2AlS6", "space_group": "R3", "property": "band gap", "method": {"name": "HSE06, without phonons or spin–orbit coupling, but for the values that name the coupling", "program": "dft", "known_error": "In our tests on 150 semiconductors to which it gave 1 to 4 eV, HSE06 missed the measured gap by 0.3 eV on average, and was up to about 1 eV too narrow in ionic ones."}, "notes": ["Coordinates of k are in the reciprocal axes of the conventional cell."], "structure": {"cell": {"a": 6.472, "c": 17.521}, "sites": [["Y", "3a", 0, 0, 0], ["Sc", "3a", 0, 0, 0.1977], ["Sc", "3a", 0, 0, 0.7024], ["Al", "3a", 0, 0, 0.5072], ["S", "9b", 0.0039, 0.3521, 0.7724], ["S", "9b", 0.0508, 0.6833, 0.2653]], "relaxed_in": "r²SCAN", "starting_structure": "a calculated one from the Alexandria database"}, "values": {"band_gap_eV": 2.75, "gap_type": "indirect", "valence_top_at": "Γ", "conduction_bottom_at": "zone-boundary point k = (0, 0.5, 1)", "least_direct_gap_eV": 3.16, "least_direct_gap_at": "zone-boundary point k = (0, 0.5, 1)", "band_gap_with_spin_orbit_eV": 2.73}, "ground_state": {"method": "r²SCAN", "program": "dft", "energy_above_hull_meV_per_atom": 88, "band_gap_eV": 2.14, "magnetic_order": "none"}, "notes_on_the_results": {"notes": ["The gap with spin–orbit coupling is HSE06's, less the 0.02 eV that the coupling takes from the gap in r²SCAN on this structure."]}, "run_times": {"this_property": ["HSE06 single point with band energies (10 atoms, 50 k-points, bands at 3 k-points): 19 s on 16 vCPUs (AMD EPYC).", "r²SCAN+SOC single point with band energies (10 atoms, 50 k-points, with a search for the band edges over many further k-points): 17 s on 16 vCPUs (AMD EPYC).", "Together these used 9.6 vCPU-minutes.", "Of these, the runs added for a study of the band edges with spin–orbit coupling (methods run: r²SCAN+SOC) used 4.5 vCPU-minutes.", "A calculation may also rest on runs that weren't added for it."]}}